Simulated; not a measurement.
{"series": "The ions of HfI₄₋ₙ(NMe2)ₙ, in the gas", "what_changes": "the number of I ligands that NMe2 replaces, n", "about": "These values are gathered from the members' own records, and the series may have further members that aren't given here. A pair of members is compared in the methods that have both. The methods disagree on it if two put it in opposite orders, each by more than any stated margin, and it's otherwise too close to tell if one is within that margin. Signs are counted likewise. A percentage is null where the mean size is within the margin. Agreement between methods doesn't show that they're right.", "quantities": [{"quantity": "the vertical ionisation energy, in eV", "methods_and_checks": ["Single points in PySCF, in a triple-zeta basis with diffuse functions (quadruple zeta for CCSD(T)), on ωB97X-D3(BJ) structures, with a shared spin–orbit shift and, unless the value is vertical, zero-point energy. A member may never have been made. The check that follows covers only the members that are marked as within it. On 24 measured vertical ionisation energies of transition metals' compounds (d⁰ and d¹⁰ halides and oxides, metallocenes and two carbonyls), ωB97M-V is off by a mean of 0.22 eV (2.3%), which passes the limit of 5% that was set beforehand, as do its trends."], "members": [{"member": "HfI4", "ωB97M-V": 9.57, "PBE0-D3(BJ)": 9.17, "r²SCAN-D4": 8.94, "B2GP-PLYP-D3(BJ)": 9.33, "CCSD(T)": 9.46}, {"member": "HfI(NMe2)3", "ωB97M-V": 8.11, "PBE0-D3(BJ)": 7.74, "r²SCAN-D4": 7.41, "B2GP-PLYP-D3(BJ)": 8.07}, {"member": "Hf(NMe2)4", "ωB97M-V": 7.58, "PBE0-D3(BJ)": 7.06, "r²SCAN-D4": 6.7, "B2GP-PLYP-D3(BJ)": 7.54}], "agreement": {"margin": 0.05, "all methods": {"on_each_member's_sign": {"agree": 3, "disagree": 0}, "on_each_pair's_order": {"agree": 3, "disagree": 0}}, "PBE0-D3(BJ) against ωB97M-V": {"on_each_member's_sign": {"agree": 3, "disagree": 0}, "on_each_pair's_order": {"agree": 3, "disagree": 0}, "mean_difference": -0.43, "mean_absolute_difference_as_percent_of_the_mean_size": 5.1, "mean_absolute_difference_in_changes_between_members_as_percent_of_their_mean_size": 7.5}, "r²SCAN-D4 against ωB97M-V": {"on_each_member's_sign": {"agree": 3, "disagree": 0}, "on_each_pair's_order": {"agree": 3, "disagree": 0}, "mean_difference": -0.737, "mean_absolute_difference_as_percent_of_the_mean_size": 8.7, "mean_absolute_difference_in_changes_between_members_as_percent_of_their_mean_size": 12.6}, "B2GP-PLYP-D3(BJ) against ωB97M-V": {"on_each_member's_sign": {"agree": 3, "disagree": 0}, "on_each_pair's_order": {"agree": 3, "disagree": 0}, "mean_difference": -0.107, "mean_absolute_difference_as_percent_of_the_mean_size": 1.3, "mean_absolute_difference_in_changes_between_members_as_percent_of_their_mean_size": 10.1}}}, {"quantity": "the adiabatic ionisation energy, in eV", "methods_and_checks": ["Single points in PySCF, in a triple-zeta basis with diffuse functions (quadruple zeta for CCSD(T)), on ωB97X-D3(BJ) structures, with a shared spin–orbit shift and, unless the value is vertical, zero-point energy. A member may never have been made. Each ion has the lowest form that any start reached. Other isomers weren't searched for, and may lie lower. The check that follows covers only the members that are marked as within it. On 23 measured adiabatic ionisation energies of transition metals' compounds (small oxides, carbonyls, Cp compounds and three monofluorides), ωB97M-V is off by a mean of 0.22 eV (2.9%), which passes the limit of 5% that was set beforehand, as do its trends."], "members": [{"member": "HfI4", "ωB97M-V": 9.35, "PBE0-D3(BJ)": 9.19, "r²SCAN-D4": 9.18, "B2GP-PLYP-D3(BJ)": 9.26, "CCSD(T)": 9.36}, {"member": "HfI(NMe2)3", "ωB97M-V": 7.53, "PBE0-D3(BJ)": 7.32, "r²SCAN-D4": 7.19, "B2GP-PLYP-D3(BJ)": 7.48}, {"member": "Hf(NMe2)4", "ωB97M-V": 6.95, "PBE0-D3(BJ)": 6.75, "r²SCAN-D4": 6.57, "B2GP-PLYP-D3(BJ)": 6.89}], "agreement": {"margin": 0.05, "all methods": {"on_each_member's_sign": {"agree": 3, "disagree": 0}, "on_each_pair's_order": {"agree": 3, "disagree": 0}}, "PBE0-D3(BJ) against ωB97M-V": {"on_each_member's_sign": {"agree": 3, "disagree": 0}, "on_each_pair's_order": {"agree": 3, "disagree": 0}, "mean_difference": -0.19, "mean_absolute_difference_as_percent_of_the_mean_size": 2.4, "mean_absolute_difference_in_changes_between_members_as_percent_of_their_mean_size": 2.1}, "r²SCAN-D4 against ωB97M-V": {"on_each_member's_sign": {"agree": 3, "disagree": 0}, "on_each_pair's_order": {"agree": 3, "disagree": 0}, "mean_difference": -0.297, "mean_absolute_difference_as_percent_of_the_mean_size": 3.7, "mean_absolute_difference_in_changes_between_members_as_percent_of_their_mean_size": 8.8}, "B2GP-PLYP-D3(BJ) against ωB97M-V": {"on_each_member's_sign": {"agree": 3, "disagree": 0}, "on_each_pair's_order": {"agree": 3, "disagree": 0}, "mean_difference": -0.0667, "mean_absolute_difference_as_percent_of_the_mean_size": 0.8, "mean_absolute_difference_in_changes_between_members_as_percent_of_their_mean_size": 1.7}}}, {"quantity": "the adiabatic electron affinity, in eV", "methods_and_checks": ["Single points in PySCF, in a triple-zeta basis with diffuse functions (quadruple zeta for CCSD(T)), on ωB97X-D3(BJ) structures, with a shared spin–orbit shift and, unless the value is vertical, zero-point energy. A member may never have been made. Each ion has the lowest form that any start reached. Other isomers weren't searched for, and may lie lower. The check that follows covers only the members that are marked as within it. On 36 measured adiabatic electron affinities of transition metals' compounds (mostly oxides and carbonyls, with only two halides), ωB97M-V is off by a mean of 0.20 eV (9.8%), which passes the limit of 12% that was set beforehand, as do its trends."], "members": [{"member": "HfI4", "ωB97M-V": 1.74, "PBE0-D3(BJ)": 1.59, "r²SCAN-D4": 1.57, "B2GP-PLYP-D3(BJ)": 1.41, "CCSD(T)": 1.55}, {"member": "HfI(NMe2)3", "note": "In ωB97M-V the anion lies above the neutral and a free electron, so it's at best metastable.", "ωB97M-V": -0.22, "PBE0-D3(BJ)": -0.19, "r²SCAN-D4": -0.14, "B2GP-PLYP-D3(BJ)": -0.33}, {"member": "Hf(NMe2)4", "note": "In ωB97M-V the anion lies above the neutral and a free electron, so it's at best metastable.", "ωB97M-V": -0.72, "PBE0-D3(BJ)": -0.66, "r²SCAN-D4": -0.55, "B2GP-PLYP-D3(BJ)": -0.73}], "agreement": {"margin": 0.05, "all methods": {"on_each_member's_sign": {"agree": 3, "disagree": 0}, "on_each_pair's_order": {"agree": 3, "disagree": 0}}, "PBE0-D3(BJ) against ωB97M-V": {"on_each_member's_sign": {"agree": 3, "disagree": 0}, "on_each_pair's_order": {"agree": 3, "disagree": 0}, "mean_difference": -0.02, "mean_absolute_difference_as_percent_of_the_mean_size": 9.0, "mean_absolute_difference_in_changes_between_members_as_percent_of_their_mean_size": 8.5}, "r²SCAN-D4 against ωB97M-V": {"on_each_member's_sign": {"agree": 3, "disagree": 0}, "on_each_pair's_order": {"agree": 3, "disagree": 0}, "mean_difference": 0.0267, "mean_absolute_difference_as_percent_of_the_mean_size": 15.7, "mean_absolute_difference_in_changes_between_members_as_percent_of_their_mean_size": 13.8}, "B2GP-PLYP-D3(BJ) against ωB97M-V": {"on_each_member's_sign": {"agree": 3, "disagree": 0}, "on_each_pair's_order": {"agree": 3, "disagree": 0}, "mean_difference": -0.15, "mean_absolute_difference_as_percent_of_the_mean_size": 16.8, "mean_absolute_difference_in_changes_between_members_as_percent_of_their_mean_size": 13.0}}}, {"quantity": "the peak of the total cross section for ionisation by electrons, in Å²", "methods_and_checks": ["The binary-encounter-Bethe (BEB) model, on PySCF's Hartree–Fock orbitals with its threshold moved to DFT's ionisation energy, or on G₀W₀'s levels from ωB97X-D3(BJ). Both have core potentials beyond Ne. On 1 measured peak cross section of a transition metal's compound, BEB on Hartree–Fock's levels is off by 0.30 Å² (2.0%), but that is too few to judge."], "members": [{"member": "HfI4", "BEB on Hartree–Fock's levels": 24.2, "BEB on G₀W₀'s levels": 26.3}, {"member": "HfI(NMe2)3", "BEB on Hartree–Fock's levels": 32.4, "BEB on G₀W₀'s levels": 36.5}, {"member": "Hf(NMe2)4", "BEB on Hartree–Fock's levels": 35.7, "BEB on G₀W₀'s levels": 40.8}], "agreement": {"BEB on G₀W₀'s levels against BEB on Hartree–Fock's levels": {"on_each_member's_sign": {"agree": 3, "disagree": 0}, "on_each_pair's_order": {"agree": 3, "disagree": 0}, "mean_difference": 3.77, "mean_absolute_difference_as_percent_of_the_mean_size": 12.2, "mean_absolute_difference_in_changes_between_members_as_percent_of_their_mean_size": 26.1}}}, {"quantity": "the mean static electronic polarisability, in Å³", "methods_and_checks": ["ωB97M-V without its VV10 term, in PySCF, with all electrons in x2c-TZVPPall and diffuse functions. The polarisability is the electronic part alone, from the dipole in small static fields. The check that follows covers only the members that are marked as within it. On 16 measured polarisabilities (of hydrides, halides, three metallocenes and OsO4), ωB97M-V is off by a mean of 0.31 Å³ (3.6%), which passes the limit of 6% that was set beforehand, as do its trends."], "members": [{"member": "HfI4", "ωB97M-V": 26.7}, {"member": "HfI(NMe2)3", "ωB97M-V": 27.2}, {"member": "Hf(NMe2)4", "ωB97M-V": 27.3}]}]}